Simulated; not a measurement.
{"formula": "CaTiO3", "space_group": "Imma", "property": "Seebeck coefficient against doping and temperature", "of": {"carriers": "electrons"}, "method": {"name": "Boltzmann equation at a constant relaxation time, on r²SCAN's bands with spin–orbit coupling", "program": "The DFT code and BoltzTraP2 26.3.1", "known_error": "In our only tests with gaps over 1 eV in r²SCAN, on three oxides and TiCoSb, whose gaps reach 2.2 eV, it fell short of all 14 measured coefficients, typically by a third."}, "notes": ["BoltzTraP2 interpolated the bands from 280 k-points that symmetry leaves distinct, and misses further points near the edges by about 1 meV.", "Each mass is that of one parabolic band with as many electrons and the same conductivity or Seebeck coefficient.", "The values without an axis are for grains of all orientations side by side.", "While one sign of carrier conducts, the coefficient depends on how the relaxation time changes with energy, and not on its length. The second set of values has scattering in proportion to the density of states, which in doped crystals missed measurements by more, nearly always falling short, and sometimes had the wrong sign.", "Doping only moves the Fermi level in the static crystal's bands, which is crude at 10²¹ per cm³. Phonon drag and polarons are left out, and whether the crystal can be so doped or so heated isn't calculated.", "The remaining notes are on the crystal's structure and ground state.", "The gap in r²SCAN is typically 20 to 30% too narrow, by our tests."], "values": {"net_doping_per_cm3": [1e+18, 1e+19, 1e+20, 1e+21], "seebeck_coefficient_microvolt_per_K": {"300 K": [-576, -380, -202, -88], "600 K": [-703, -505, -313, -148], "900 K": [-766, -568, -372, -188]}, "seebeck_coefficient_with_scattering_by_density_of_states_microvolt_per_K": {"300 K": [-488, -293, -122, -36], "600 K": [-608, -410, -222, -91], "900 K": [-684, -486, -293, -135]}, "seebeck_coefficient_by_axis_microvolt_per_K": {"a": {"300 K": [-570, -374, -194, -74], "600 K": [-685, -487, -295, -132], "900 K": [-748, -550, -354, -173]}, "b": {"300 K": [-687, -496, -345, -161], "600 K": [-831, -632, -432, -208], "900 K": [-844, -646, -446, -234]}, "c": {"300 K": [-576, -380, -200, -79], "600 K": [-694, -496, -303, -138], "900 K": [-756, -558, -362, -179]}}, "conductivity_over_relaxation_time_1e18_per_ohm_m_s": {"300 K": [0.034, 0.33, 3.3, 30], "600 K": [0.031, 0.31, 3.1, 29], "900 K": [0.029, 0.29, 2.9, 28]}, "conductivity_over_relaxation_time_by_axis_1e18_per_ohm_m_s": {"a": {"300 K": [0.055, 0.55, 5.3, 42], "600 K": [0.046, 0.46, 4.5, 38], "900 K": [0.04, 0.4, 3.9, 35]}, "b": {"300 K": [0.0031, 0.031, 0.36, 13], "600 K": [0.0092, 0.093, 1.0, 16], "900 K": [0.014, 0.14, 1.5, 18]}, "c": {"300 K": [0.042, 0.42, 4.2, 35], "600 K": [0.038, 0.38, 3.7, 33], "900 K": [0.034, 0.34, 3.4, 31]}}, "fermi_level_above_the_conduction_band_bottom_eV": {"300 K": [-0.1, -0.04, 0.03, 0.16], "600 K": [-0.27, -0.15, -0.03, 0.14], "900 K": [-0.47, -0.29, -0.11, 0.1]}, "conductivity_mass_in_electron_masses": {"300 K": [0.84, 0.84, 0.86, 0.94], "600 K": [0.91, 0.91, 0.92, 0.97], "900 K": [0.96, 0.96, 0.97, 1.0]}, "seebeck_mass_in_electron_masses": {"300 K": [1.9, 1.9, 2.1, 3.1], "600 K": [2.5, 2.5, 2.6, 3.0], "900 K": [2.8, 2.8, 2.8, 2.9]}, "highest_power_factor_over_relaxation_time_1e10_W_per_m_K2_s": {"300 K": 23, "600 K": 64, "900 K": 100}, "doping_at_that_power_factor_per_cm3": {"300 K": 1e+21, "600 K": 1e+21, "900 K": 1e+21}, "seebeck_coefficient_at_that_power_factor_microvolt_per_K": {"300 K": -88, "600 K": -148, "900 K": -188}, "with_a_coefficient_of_at_least_100_microvolt_per_K": {"highest_power_factor_over_relaxation_time_1e10_W_per_m_K2_s": {"300 K": 21}, "doping_at_that_power_factor_per_cm3": {"300 K": 7e+20}, "seebeck_coefficient_at_that_power_factor_microvolt_per_K": {"300 K": -101}}, "gap_of_these_bands_eV": 2.64}, "structure": {"cell": {"a": 5.422, "b": 7.601, "c": 5.431}, "sites": [["Ca", "4e", 0, 0.25, 0.4881], ["Ti", "4a", 0, 0, 0], ["O", "4e", 0, 0.25, 0.9159], ["O", "8g", 0.25, 0.0456, 0.25]], "relaxed_in": "r²SCAN", "starting_structure": "a calculated one from the Materials Project"}, "ground_state": {"method": "r²SCAN", "program": "dft", "energy_above_hull_meV_per_atom": 12, "magnetic_order": "none"}, "notes_on_the_results": {"notes": ["The bands have a gap of 2.64 eV, against a gap of 2.64 eV without spin–orbit coupling.", "Within 0.3 eV of their bottom, the conduction bands have minima at Γ (one valley), at Γ (one valley, 0.08 eV higher) and at Γ (one valley, 0.19 eV higher).", "The highest power factor is sought among the dopings of 10¹⁷ to 10²¹ per cm³ that give the coefficient the carriers' own sign, and leave the Fermi level within 0.5 eV of the gap. At 300, 600 and 900 K it is still rising at one of those limits. At 300 K its coefficient is under 100 μV/K in size, so the carriers' own conduction of heat would leave a poor thermoelectric.", "The remaining notes are on the crystal's structure and ground state.", "The crystal lies 12 meV per atom above another structure of this formula, a measured one (COD 1567488) in space group Pnma."]}, "run_times": {"this_property": ["r²SCAN+SOC single point with band energies, 3 runs (10 atoms, 72 k-points): from 7 s (bands at 64 k-points) to 10 s (bands at 72 k-points) on 16 vCPUs (AMD EPYC), summing to 27 s.", "BoltzTraP2, band interpolation and Boltzmann transport (10 atoms, 11 bands, 280 irreducible k-points): 9 s on 4 vCPUs (Intel Xeon).", "BoltzTraP2, band interpolation and search for valleys (10 atoms, 11 bands, 280 irreducible k-points): 4 s on 4 vCPUs (Intel Xeon).", "Together these used 8.1 vCPU-minutes."]}}